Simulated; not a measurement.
{"material": "amorphous SiO₂/largely crystalline HfO₂ with an oxide layer of 75% La and 25% Zr", "family": "dipole layers between amorphous silica and largely crystalline hafnia", "design": {"dopant": "La", "codopant": "Zr", "share": 25}, "added_cations_1e14_per_cm2": {"La": 5.44, "Zr": 1.81}, "method": "Learned potentials made this structure. NEP89 quenched the two films, and PET-MAD relaxed them, and then, with every mass set to 25 u, melted the middle of the stack at 5000 K, held it at 3200 K for 4.5 ps, cooled it to 1400 K in 9 ps and then to 100 K, and relaxed it. r²SCAN at 500 eV (PAW, Γ point, dipole correction) then relaxed it for up to 12 steps, towards 0.12 eV/Å. Atoms tagged 0 stayed where the potentials put them, and those tagged 2 moved as one body. The undoped stacks' and crystalline oxides' values were calculated beforehand in the DFT code, with the same PAW files. A threshold shift is the vacuum step of a blank, which is the same stack with a layer of HfO₂, less this stack's.", "check_against_measurements": "This method missed its check: for six elements, differences between mean shifts were 0.32 V off, where 0.25 was allowed and predicting no change gives 0.44. That supports a large change's direction, and not its size. The other quantities are unchecked. No measured shift was compared for Zr.", "limits": "There is no silicon channel, gate metal or fixed charge, and the layer was put at the interface by hand. The potentials have no explicit long-range electrostatics. PET-MAD's energies favour large dipoles more than r²SCAN's do, so it probably exaggerates differences between layers. The slab's free faces can set its gap. The melt's height is fixed by an assumed volume for each oxide, which the added thickness mostly repeats.", "note": "This is one small glass. Its step scatters from glass to glass by 0.6 to 1.2 V, depending on the layer, so only the mean of many is a prediction. A state's shares are as the DFT code divides it among the atoms, and another division would give other shares.", "zero_of_the_shifts": "The blank only adds HfO₂ to HfO₂, which should shift nothing, yet its vacuum step lies 0.26 ± 0.05 V from that of the stack with no layer, for an unknown cause. So the zero of these shifts is unsure by about that much, and those from the blank were mostly more negative than the measured ones.", "threshold_shift_of_all_cells_V": {"mean": -0.582, "standard_error": 0.071, "cells": 128, "mean_from_the_stack_with_no_layer": -0.317}, "r2SCAN": {"vacuum_step_hafnia_less_silica_eV": 0.382, "slab_gap_eV": 3.804, "highest_filled_state_shares": {"Si": 0.0, "O": 0.95, "Hf": 0.05, "La": 0.0, "Zr": 0.0}, "lowest_empty_state_shares": {"Si": 0.31, "O": 0.66, "Hf": 0.0, "La": 0.03, "Zr": 0.0}, "threshold_shift_V": -1.623, "largest_force_left_eV_per_angstrom": 0.095, "dopants": {"La": {"effective_coordination_number": 5.17, "oxygen_bond_angstrom": 2.397, "share_of_its_oxygens_on_Si": 0.45, "share_of_its_oxygens_on_Hf": 0.55}, "Zr": {"effective_coordination_number": 6.04, "oxygen_bond_angstrom": 2.128, "share_of_its_oxygens_on_Si": 0.0, "share_of_its_oxygens_on_Hf": 0.83}}, "Si_O_Si_bridges": 43, "oxygens_on_one_Si": 10, "O_O_bonds": 0}, "structure_from_the_learned_potentials": {"cell_angstrom": [10.5, 10.5, 30.0], "elements": "Si Si O O O O Si Si O Si Si Si O O Si O O O O O Si Si Si O Si Si O O Si Si O Si O O O O O Si Si O O O O O O O O O O O Si O Si O O O Si O O O Si O O O O O O O O Si Si O O O O O Hf Hf Hf O O O Hf O O O O O Hf O Hf O Hf O O O O Hf O O Hf O Hf Hf Hf O O Hf Hf O Hf O O O O O Hf O O O O O Hf Hf Hf O Hf O Hf O O O O O O Hf O O O O O Hf O Hf O La O O O O O O O La O O O La La Zr Zr La La O O", "tags": "111011101000100000101010100111110001000011100110010010100101111001100101112111111212122221212121122212221112112222121112212121122211112222221121111111111111111111111", "positions_angstrom": [[1.26, 8.491, 12.237], [8.015, 1.114, 9.476], [1.774, 5.672, 9.818], [2.651, 1.291, 7.481], [4.457, 5.743, 12.503], [3.568, 3.784, 14.023], [4.888, 6.502, 11.089], [8.625, 1.405, 6.372], [5.181, 3.133, 11.908], [2.862, 2.906, 7.412], [1.826, 6.92, 8.764], [10.411, 3.842, 6.322], [6.474, 6.432, 11.025], [6.499, 3.457, 7.645], [7.624, 4.631, 7.689], [4.256, 3.054, 6.49], [7.015, 5.874, 6.865], [8.949, 10.359, 5.949], [7.869, 8.341, 10.486], [7.37, 8.236, 5.823], [1.515, 9.846, 14.927], [3.783, 0.12, 7.518], [3.01, 4.653, 10.014], [3.461, 9.398, 6.487], [8.925, 7.848, 11.638], [7.291, 8.768, 9.03], [8.755, 1.414, 8.015], [7.38, 1.812, 12.592], [7.725, 5.456, 10.752], [9.047, 1.387, 12.324], [3.405, 0.771, 20.048], [4.082, 9.39, 16.118], [2.096, 7.242, 5.618], [6.136, 8.044, 8.139], [7.091, 1.838, 5.885], [4.756, 7.888, 16.126], [9.135, 4.276, 7.234], [0.604, 6.722, 6.106], [6.324, 7.329, 6.676], [3.176, 3.6, 8.87], [9.127, 0.358, 13.532], [10.381, 8.486, 11.358], [6.977, 2.279, 10.03], [7.843, 4.937, 9.253], [9.776, 2.42, 5.74], [9.099, 6.195, 11.228], [1.801, 8.308, 9.536], [1.421, 3.504, 6.905], [3.222, 7.095, 7.941], [9.981, 2.693, 12.376], [3.409, 7.758, 6.463], [8.639, 8.682, 8.07], [6.726, 2.834, 11.53], [4.869, 7.239, 5.954], [4.309, 7.966, 10.717], [10.0, 7.893, 5.84], [8.78, 8.806, 6.422], [2.428, 9.487, 11.559], [7.026, 10.352, 9.277], [4.996, 0.106, 15.58], [4.058, 4.096, 12.569], [7.55, 4.211, 11.749], [2.764, 4.013, 11.501], [5.224, 0.85, 7.294], [3.758, 9.966, 8.98], [7.921, 9.446, 16.362], [4.394, 5.456, 9.967], [0.204, 5.249, 5.485], [0.657, 6.54, 7.723], [3.143, 9.011, 10.17], [5.748, 2.313, 6.773], [9.033, 0.882, 10.728], [9.003, 9.684, 20.194], [6.86, 4.479, 18.549], [7.932, 2.575, 24.51], [9.322, 3.948, 18.071], [8.543, 5.828, 18.116], [5.374, 4.361, 20.103], [5.443, 7.769, 20.282], [4.623, 2.615, 18.689], [10.215, 2.625, 15.959], [2.682, 6.08, 24.503], [10.171, 7.838, 20.267], [10.373, 2.578, 24.452], [1.106, 0.82, 18.834], [7.934, 6.074, 24.505], [2.675, 9.579, 24.507], [10.327, 7.831, 22.496], [9.078, 7.827, 24.082], [6.903, 2.377, 16.453], [6.491, 9.575, 22.982], [3.394, 4.217, 20.195], [9.079, 0.824, 24.084], [0.957, 6.133, 20.869], [7.604, 4.322, 22.693], [6.358, 8.175, 18.525], [1.115, 4.173, 18.879], [3.825, 0.826, 24.083], [5.078, 0.825, 22.498], [7.607, 0.823, 22.696], [7.8, 2.513, 18.226], [5.078, 7.824, 22.496], [3.826, 7.828, 24.08], [3.828, 4.327, 24.084], [10.154, 0.843, 20.336], [6.135, 9.614, 20.839], [8.99, 2.502, 20.212], [1.242, 6.08, 22.976], [0.597, 1.146, 16.812], [9.183, 0.901, 17.962], [6.492, 6.074, 22.981], [7.606, 7.826, 22.694], [5.078, 4.325, 22.499], [10.329, 0.826, 22.497], [0.992, 9.627, 20.884], [10.374, 6.079, 24.45], [5.672, 6.438, 17.107], [10.103, 6.075, 16.834], [6.725, 0.752, 18.786], [2.356, 7.83, 22.688], [2.357, 0.829, 22.691], [3.567, 8.232, 20.029], [6.491, 2.572, 22.983], [7.893, 9.552, 18.382], [1.239, 9.58, 22.977], [1.081, 2.498, 20.857], [5.372, 0.938, 20.274], [10.37, 9.58, 24.452], [1.242, 2.578, 22.979], [2.68, 2.579, 24.508], [3.328, 9.745, 17.506], [4.786, 6.105, 18.899], [1.086, 8.085, 18.865], [9.018, 7.846, 18.487], [5.116, 9.575, 24.45], [9.079, 4.324, 24.08], [5.122, 2.575, 24.456], [5.124, 6.079, 24.456], [7.927, 9.575, 24.515], [2.356, 4.328, 22.693], [6.271, 6.039, 20.911], [2.56, 2.598, 19.286], [10.328, 4.324, 22.494], [2.363, 9.619, 19.281], [1.72, 6.988, 12.616], [3.015, 6.199, 14.825], [0.854, 5.018, 14.618], [8.514, 7.842, 13.176], [4.913, 5.027, 16.014], [9.104, 5.921, 20.092], [2.355, 5.42, 16.796], [6.244, 2.638, 20.841], [1.894, 0.872, 15.172], [7.332, 0.656, 14.991], [0.82, 9.235, 13.614], [7.524, 6.475, 16.482], [2.853, 8.911, 15.074], [0.388, 4.718, 12.517], [2.446, 6.157, 19.043], [0.6, 4.336, 16.632], [10.207, 4.207, 20.337], [4.409, 2.737, 16.261], [9.286, 7.858, 15.406], [2.166, 2.549, 17.232], [0.384, 9.634, 16.108]]}, "structure_after_r2SCAN": {"cell_angstrom": [10.5, 10.5, 30.0], "elements": "Si Si O O O O Si Si O Si Si Si O O Si O O O O O Si Si Si O Si Si O O Si Si O Si O O O O O Si Si O O O O O O O O O O O Si O Si O O O Si O O O Si O O O O O O O O Si Si O O O O O Hf Hf Hf O O O Hf O O O O O Hf O Hf O Hf O O O O Hf O O Hf O Hf Hf Hf O O Hf Hf O Hf O O O O O Hf O O O O O Hf Hf Hf O Hf O Hf O O O O O O Hf O O O O O Hf O Hf O La O O O O O O O La O O O La La Zr Zr La La O O", "tags": "111011101000100000101010100111110001000011100110010010100101111001100101112111111212122221212121122212221112112222121112212121122211112222221121111111111111111111111", "positions_angstrom": [[1.29, 8.65, 12.175], [8.015, 1.117, 9.488], [1.792, 5.666, 9.793], [2.651, 1.291, 7.481], [4.531, 5.875, 12.429], [3.62, 4.097, 14.041], [4.938, 6.574, 11.0], [8.625, 1.405, 6.372], [5.257, 3.247, 11.962], [2.862, 2.906, 7.412], [1.826, 6.92, 8.764], [10.411, 3.842, 6.322], [6.519, 6.488, 10.916], [6.499, 3.457, 7.645], [7.624, 4.631, 7.689], [4.256, 3.054, 6.49], [7.015, 5.874, 6.865], [8.949, 10.359, 5.949], [7.897, 8.386, 10.473], [7.37, 8.236, 5.823], [1.555, 10.379, 14.706], [3.783, 0.12, 7.518], [3.05, 4.681, 10.001], [3.461, 9.398, 6.487], [8.982, 7.91, 11.598], [7.291, 8.768, 9.03], [8.755, 1.414, 8.015], [7.477, 1.892, 12.564], [7.791, 5.519, 10.733], [9.129, 1.44, 12.28], [3.54, 1.433, 19.857], [4.206, 10.202, 15.886], [2.096, 7.242, 5.618], [6.136, 8.044, 8.139], [7.091, 1.838, 5.885], [4.886, 8.71, 15.948], [9.135, 4.276, 7.234], [0.604, 6.722, 6.106], [6.324, 7.329, 6.676], [3.176, 3.6, 8.87], [9.254, 0.477, 13.539], [10.397, 8.636, 11.326], [6.997, 2.304, 10.038], [7.843, 4.937, 9.253], [9.776, 2.42, 5.74], [9.17, 6.269, 11.166], [1.806, 8.311, 9.528], [1.421, 3.504, 6.905], [3.222, 7.095, 7.941], [10.031, 2.766, 12.269], [3.409, 7.758, 6.463], [8.639, 8.682, 8.07], [6.784, 2.912, 11.531], [4.869, 7.239, 5.954], [4.332, 8.035, 10.69], [10.0, 7.893, 5.84], [8.78, 8.806, 6.422], [2.426, 9.662, 11.474], [7.026, 10.352, 9.277], [5.166, 0.929, 15.456], [4.13, 4.251, 12.574], [7.61, 4.288, 11.739], [2.851, 4.081, 11.504], [5.224, 0.85, 7.294], [3.758, 9.966, 8.98], [7.968, 9.961, 16.22], [4.416, 5.512, 9.898], [0.204, 5.249, 5.485], [0.657, 6.54, 7.723], [3.136, 9.042, 10.16], [5.748, 2.313, 6.773], [9.063, 0.878, 10.704], [9.22, 10.409, 19.971], [7.072, 5.091, 18.512], [8.119, 3.281, 24.356], [9.506, 4.587, 17.916], [8.68, 6.464, 17.989], [5.548, 5.063, 19.99], [5.591, 8.486, 20.132], [4.784, 3.263, 18.574], [10.38, 3.336, 15.679], [2.869, 6.785, 24.35], [10.344, 8.5, 20.104], [10.56, 3.283, 24.299], [1.158, 1.485, 18.624], [8.121, 6.779, 24.351], [2.862, 10.284, 24.354], [10.514, 8.536, 22.342], [9.265, 8.532, 23.929], [7.021, 3.191, 16.358], [6.678, 10.28, 22.829], [3.568, 4.883, 20.02], [9.266, 1.53, 23.931], [1.141, 6.829, 20.709], [7.791, 5.027, 22.54], [6.471, 8.913, 18.372], [1.3, 4.848, 18.724], [4.012, 1.532, 23.929], [5.264, 1.53, 22.344], [7.794, 1.528, 22.543], [7.957, 3.196, 18.127], [5.265, 8.53, 22.342], [4.012, 8.533, 23.926], [4.015, 5.032, 23.931], [10.389, 1.503, 20.27], [6.306, 10.314, 20.689], [9.21, 3.123, 20.006], [1.429, 6.785, 22.823], [0.695, 1.797, 16.531], [9.193, 1.568, 17.416], [6.679, 6.779, 22.828], [7.792, 8.532, 22.541], [5.264, 5.031, 22.346], [10.516, 1.532, 22.343], [1.2, 10.318, 20.727], [10.561, 6.784, 24.296], [5.781, 7.269, 16.926], [10.227, 6.714, 16.699], [6.911, 1.427, 18.661], [2.542, 8.536, 22.535], [2.544, 1.535, 22.538], [3.735, 8.957, 19.775], [6.678, 3.278, 22.829], [8.05, 10.214, 18.217], [1.426, 10.285, 22.824], [1.287, 3.188, 20.703], [5.516, 1.634, 20.123], [10.556, 10.285, 24.299], [1.429, 3.284, 22.826], [2.867, 3.284, 24.355], [3.382, 10.548, 17.243], [4.984, 6.78, 18.727], [1.228, 8.754, 18.7], [9.121, 8.482, 18.388], [5.303, 10.28, 24.297], [9.266, 5.029, 23.927], [5.309, 3.28, 24.303], [5.311, 6.784, 24.302], [8.114, 10.281, 24.362], [2.543, 5.034, 22.54], [6.442, 6.757, 20.758], [2.716, 3.262, 19.102], [10.515, 5.03, 22.341], [2.485, 10.32, 19.049], [1.853, 7.179, 12.438], [3.169, 6.804, 14.642], [1.025, 5.604, 14.536], [8.567, 7.9, 13.119], [5.053, 5.845, 15.789], [9.299, 6.565, 19.955], [2.512, 6.107, 16.65], [6.42, 3.32, 20.689], [1.675, 1.467, 14.702], [7.604, 1.356, 15.108], [0.909, 9.353, 13.602], [7.635, 7.102, 16.395], [3.056, 9.73, 14.774], [0.505, 4.757, 12.641], [2.631, 6.84, 18.885], [0.754, 4.983, 16.53], [10.398, 4.871, 20.182], [4.649, 3.487, 16.187], [9.387, 8.444, 15.237], [2.283, 3.17, 17.036], [0.567, 10.179, 15.998]]}, "run_times": ["melt and quench of 2 cells with the learned potential PET-MAD, 64 runs (165 atoms): 2,070 to 5,464 s each on 4 vCPUs (AMD EPYC, Intel Xeon).", "r²SCAN relaxation, 128 runs (165 atoms): 116 to 907 s each on 16 vCPUs (AMD EPYC, Intel Xeon).", "HSE06 single point, 4 runs (165 atoms): 551 to 879 s each on 16 vCPUs (AMD EPYC, Intel Xeon)."]}